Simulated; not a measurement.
{"formula": "Fe3RuIr4", "space_group": "Pmma", "property": "band gap", "method": {"name": "HSE06, without phonons or spin–orbit coupling", "program": "dft", "known_error": "In our tests HSE06 closed several narrow gaps, of up to 0.3 eV, and an optical one of 0.75 eV. A zero can also be false where the real crystal has a lower symmetry."}, "notes": ["The remaining notes are on the crystal's structure and ground state.", "r²SCAN puts the magnetic metals Cr, Fe and Co too low in energy beside many of their compounds, so one that has been made can seem unstable, most of all where that element is among its competing phases.", "r²SCAN can give a metal moments that are too large, or that the real one lacks, and can choose the wrong order."], "caution": "The crystal's structure or ground state is in some doubt; see the notes after the results.", "structure": {"cell": {"a": 8.67, "b": 5.442, "c": 4.555}, "sites": [["Fe", "2a", 0, 0, 0], ["Fe", "2e", 0.25, 0, 0.3592], ["Fe", "2f", 0.25, 0.5, 0.3453], ["Ru", "2b", 0, 0.5, 0], ["Ir", "4h", 0, 0.2486, 0.5], ["Ir", "4k", 0.25, 0.2459, 0.8559]], "relaxed_in": "r²SCAN", "starting_structure": "a calculated one from the Alexandria database"}, "values": {"band_gap_eV": 0.0}, "ground_state": {"method": "r²SCAN", "program": "dft", "energy_above_hull_meV_per_atom": 71, "band_gap_eV": 0.0, "band_gap_with_spin_orbit_eV": 0.0, "magnetic_order": "antiferromagnetic", "kind_of_order_is_decided_in_this_method": false}, "notes_on_the_results": {"notes": ["The remaining notes are on the crystal's structure and ground state.", "The magnetic order is undecided, since the lowest states are too close to rank with confidence."]}, "run_times": {"this_property": ["HSE06 single point with band energies (32 atoms, 24 k-points, bands at 14 k-points, spin-polarised): 3.6 min on 32 vCPUs (Intel Xeon).", "HSE06 single point (32 atoms, 24 k-points, spin-polarised): 3.9 min on 16 vCPUs (Intel Xeon).", "Together these used 3.0 vCPU-hours."]}}